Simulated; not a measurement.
{"fragment": "Al(N(CH3)2)3", "formula": "AlC6H18N3", "covered_by": "CH2CHCH2*, 5 in the cell, or 3.0 a nm²", "face": "NiAl(110)", "about": "Part of a network of reactions for the thermal atomic layer deposition of NiAl on itself. The slab was cut from the crystal at rev-vdW-DF2's lattice (a = 2.881 Å), and is 6.2 Å thick, with its lowest 50% of atoms held and Al and Ni outermost. In rev-vdW-DF2 it had the lowest surface energy of 8 endings of 5 low-index faces that aren't polar, each in its smallest cell, at chemical potentials midway between those of the film's equilibria with its two neighbouring solids. In rev-vdW-DF2's tests of this slab with Cl, CO and an adatom, a finer k-mesh than the energies' moved an energy of adsorption by up to 0.02 eV (1.2%), a wider cell (where the site was the same) by 0.01 eV (1.1%), and more held layers by 0.04 eV (2.9%), where the percentages are of those energies' mean size.", "method": "Plane-wave PAW DFT in our DFT code. rev-vdW-DF2 made the structures and vibrations, from starts that learned potentials proposed, and r²SCAN+rVV10, optB88-vdW and RPBE are single points on those structures. optB88-vdW is close kin to rev-vdW-DF2, so their agreement shows little. RPBE has no dispersion, so it binds large fragments too weakly, to the slab and to each other. A star marks what is adsorbed. Energies are electronic, with no zero-point energy unless they say so. PET-MAD ran with D3 dispersion. The slab is Al56Ni56, with its lowest 56 atoms held, in a cell of 1.64 nm² by 27.5 Å, with a dipole correction. Its k-mesh is 2×2 shifted for structures and 3×3 for energies, which are extrapolated from a Gaussian smearing of 0.2 eV. Each energy had a search for lower electronic states. rev-vdW-DF2's also tested for a magnet, and the other methods have spin only where it found one. In a bond or a structure the slab's atoms are marked (s) and the layer's (l), and z is from the slab's highest atom under the layer alone. Atoms count as bonded within 1.22 times the sum of their covalent radii plus 0.1 Å, and hollows of different stacking aren't told apart. Wavenumbers are with the slab held still, so by the reduced mass the stretch of a bond to one of its atoms is too low, by up to about half where that atom is much the lighter. The layer is held still too, so the stretch of a heavy atom's bond to one of its light atoms can be several times too low. The layer's copies are spectators, and whatever the equation names is added to them. Every structure has that same count, which stay whole on the slab but are arranged anew, and its energy is taken against the layer alone, as its own search arranged it, which needn't be the lowest way. What is added can squeeze the spectators into the rest of a small cell, which can cost more than on a wide face at this coverage. Only a metal atom that is added, bare or in a complex, may bond to spectators, and not if one of its ligands is their like. Any other bond to one counts as another species, and so as another step. Whether such a layer would form, or last at a process's temperature, isn't tested here.", "the_layer_alone_in_rev-vdW-DF2": {"copies_by_their_bonds": {"C to 1 Ni (×3)": 3, "C to 1 Al; C to 1 Ni (×2)": 2}}, "known_errors": ["Against 9 binding energies of H, O and small molecules on Ru, Rh and Ir, derived from measurements, the mean absolute error was 0.33 eV (29% of the mean size) in rev-vdW-DF2, 0.49 (43%) in r²SCAN+rVV10, 0.33 (29%) in optB88-vdW and 0.29 (25%) in RPBE. In rev-vdW-DF2, all of them were too strong. RPBE's error is mostly that of NH₃ and two alkanes, which it binds too weakly or not at all. In rev-vdW-DF2, 7 differences between them of over 0.2 eV (0.61 on average) were 25% off, and 100% had the right sign. So rev-vdW-DF2 missed our pass mark (0.2 eV and 25%, with differences under 50% off and 85% right in sign). Trends between faces are barely tested. No measured case had a halogen, a precursor or a large ligand, or was on Mo or a compound.", "In all 26 whole reactions that were checked against tabulated enthalpies (of metal halides, carbonyls and RuO₄), all four methods put the way from the gaseous precursor to the film too far uphill, by a mean 1.6 to 1.9 eV a molecule (47% to 57% of the mean size). Their spread doesn't show this error, and how it's shared among the steps is unknown.", "That check is of clean faces. Among spectators only two values were checked, water's binding among O on Ru and CO's barrier to burning among O on Rh (with 0.44 of a layer, against the measured 0.5), and the mean absolute error was 0.18 eV (20% of the mean size) in rev-vdW-DF2, 0.33 (37%) in r²SCAN+rVV10, 0.18 (21%) in optB88-vdW and 0.27 (30%) in RPBE. These are too few for a pass.", "A lower arrangement may exist. A fragment that is no step's reactant has seldom had such a start.", "Of 161 random states and tops on covered faces, a search twice as long from another seed found one lower by over 0.1 eV for 29 (18%), by 1.12 eV at most, and only a higher one for 25. It found one for 1 of the 2 that had none.", "In 14 random cases with no spin in the narrower cells, VASP's r²SCAN+rVV10 gave the saddles' heights over their two ends within 0.008 eV of this program's on average (1.0% of their mean size), and 0.04 eV at worst."], "search": "The learned potential PET-MAD relaxed 56 starts, and then 32 changes to the lowest. The starts brought the free molecule down onto the layer or into a hole in it, or took its poses from the clean face, so a lower form may lie behind a barrier. Some were set aside, as two spectators came within bonding distance (1 start). Another learned potential relaxed the lowest again. DFT relaxed 5 of the proposed structures.", "reaction": "Al(N(CH3)2)3(g) → Al(N(CH3)2)3*", "its_energy_eV": {"covered": {"rev-vdW-DF2": -1.78, "r²SCAN+rVV10": -1.62, "optB88-vdW": -2.28, "RPBE": 0.13, "range": "2.41 eV, 166% of their mean size (0.66 eV without RPBE)", "signs": "differ, but only by RPBE's"}, "clean": {"rev-vdW-DF2": -2.57, "r²SCAN+rVV10": -2.76, "optB88-vdW": -2.69, "RPBE": -0.75}}, "rise_from_the_clean_face_eV": {"rev-vdW-DF2": 0.78, "r²SCAN+rVV10": 1.14, "optB88-vdW": 0.41, "RPBE": 0.88, "range": "0.73 eV, 91% of their mean size (0.73 eV without RPBE)", "signs": "agree"}, "entrance": "PET-MAD pressed the molecule through the layer onto the slab and lifted it off in several ways, and DFT relaxed only the highest point of the lowest one or two, with the height of its centre held and springs that keep its bonds from stretching far, which can raise it. A point whose layer then moved by over 0.8 Å is passed over, so the easiest way in may be lower. It lay 3.3 Å from the slab, and at -0.21 eV against the free molecule in rev-vdW-DF2. So no clear barrier over the gas was seen, but the potential may hide one further in. The layer moved by up to 0.7 Å in that relaxation, so a point further in may lie higher.", "in_rev-vdW-DF2": {"bonded": "Al to 2 Al and 1 Ni; N to 1 Al (×2)", "bonded_on_the_clean_face": "Al to 2 Al and 1 Ni; N to 1 Al (×2)", "bonds_to_the_slab_Å": {"Al1–Ni(s)": [2.38], "Al1–Al(s)": [2.87, 2.97], "N6–Al(s)": [2.06], "N15–Al(s)": [2.05]}, "own_bonds_Å": {"Al1–N6": 2.0, "C2–N6": 1.48, "N6–C7": 1.48, "Al1–N15": 1.99, "C11–N15": 1.47, "N15–C16": 1.48, "Al1–N24": 1.83, "C20–N24": 1.45, "N24–C25": 1.44}, "bader_charge_e": -0.29, "bader_charges_e": {"Al1": 2.27, "C2": 0.3, "N6": -1.47, "C7": 0.29, "C11": 0.3, "N15": -1.47, "C16": 0.29, "C20": 0.35, "N24": -1.37, "C25": 0.36}, "work_function_eV": {"the_layer_alone": 3.73, "with_it": 3.86}, "to_the_nearest_spectators_Å": ["H14–H(l) 1.95", "H9–H(l) 2.12", "H26–H(l) 2.28"], "structure_Å": "Al1 0.00 0.00 2.07; C2 2.78 -0.09 3.16; H3 3.04 0.82 2.60; H4 2.42 0.20 4.17; H5 3.70 -0.67 3.30; N6 1.77 -0.86 2.42; C7 1.55 -2.14 3.14; H8 2.49 -2.69 3.25; H9 0.83 -2.77 2.59; H10 1.13 -1.96 4.15; C11 1.00 2.73 2.96; H12 1.06 2.51 4.04; H13 0.84 3.82 2.83; H14 1.96 2.48 2.49; N15 -0.09 1.98 2.31; C16 -1.36 2.43 2.91; H17 -1.52 3.50 2.69; H18 -1.35 2.29 4.01; H19 -2.21 1.86 2.50; C20 -0.94 -0.29 4.73; H21 -0.11 0.43 4.83; H22 -1.84 0.18 5.18; H23 -0.69 -1.17 5.36; N24 -1.15 -0.65 3.34; C25 -2.21 -1.61 3.22; H26 -3.17 -1.23 3.63; H27 -2.38 -1.87 2.15; H28 -2.00 -2.56 3.76; Al(s) 2.22 -1.09 0.43; Al(s) -0.09 2.24 0.28; Ni(s) -0.10 -0.24 -0.29; H(l) 3.67 3.38 2.19; H(l) -0.92 -3.92 2.26; H(l) -4.42 0.07 2.24"}, "run_times": ["a search for a fragment's layers with the learned potential PET-MAD (240 atoms): 11,784 s on 16 vCPUs (AMD EPYC).", "anneals by molecular dynamics, and relaxations with a learned potential, and not DFT (152 atoms): 116 s on one shared H100.", "relaxations with a learned potential, and not DFT, 2 runs (152 to 180 atoms): 2 to 4 s each on one shared H100.", "rev-vdW-DF2 relaxation of a slab in our DFT code, 10 runs (152 to 180 atoms): 201 to 1,332 s each on 16 vCPUs (AMD EPYC, Intel Xeon).", "rev-vdW-DF2 single point on a slab in our DFT code, with a search for lower electronic states, 7 runs (152 to 180 atoms): 45 to 2,150 s each on 16 vCPUs (AMD EPYC, Intel Xeon).", "a search for a fragment's poses with the learned potential PET-MAD (140 atoms): 2,565 s on 16 vCPUs (AMD EPYC).", "a search for a fragment's poses among spectators with the learned potential PET-MAD (180 atoms): 2,215 s on 16 vCPUs (Intel Xeon).", "r²SCAN+rVV10 single point on a slab in our DFT code, with a search for lower electronic states, 4 runs (152 to 180 atoms): 427 to 784 s each on 16 vCPUs (AMD EPYC, Intel Xeon).", "optB88-vdW single point on a slab in our DFT code, with a search for lower electronic states, 4 runs (152 to 180 atoms): 92 to 199 s each on 16 vCPUs (AMD EPYC, Intel Xeon).", "RPBE single point on a slab in our DFT code, with a search for lower electronic states, 4 runs (152 to 180 atoms): 70 to 206 s each on 16 vCPUs (AMD EPYC, Intel Xeon).", "rev-vdW-DF2 force constants of an adsorbate by finite differences in our DFT code, 5 runs (180 atoms): 1,100 to 2,398 s each on 16 vCPUs (AMD EPYC, Intel Xeon).", "rev-vdW-DF2 relaxation with a molecule's height held in our DFT code, with the learned potential PET-MAD choosing the steps, 2 runs (180 atoms): 252 to 1,170 s each on 16 vCPUs (AMD EPYC)."]}